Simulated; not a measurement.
{"formula": "MgAg6Ga4", "space_group": "P-6m2", "property": "Bader charges", "method": {"name": "r²SCAN, with Bader's analysis of the density", "program": "our DFT code", "known_error": "In our tests on over 100 crystals, our DFT code's and VASP's mean charges of an element differed by 0.01 e in the median, and by about 0.3 e at most, in perchlorates, where our DFT code's match a calculation with all the electrons."}, "notes": ["Sites are numbered by element in the order of the structure's list, and are given only where an element's atoms differ by 0.05 e or more.", "A Bader charge is not an oxidation state: in a salt it's usually smaller, and in an alloy it also counts how the atoms share the space.", "Our own script averages the atoms' charges, and gives any maximum of the density on a bond between two like atoms of a non-metal or metalloid to those atoms.", "Electrons between the atoms, as in an electride, count as an atom's unless the density has a maximum there."], "structure": {"cell": {"a": 8.745, "c": 2.924}, "sites": [["Mg", "1a", 0, 0, 0], ["Ag", "3j", 0.5155, 0.4845, 0], ["Ag", "3k", 0.173, 0.827, 0.5], ["Ga", "1c", "1/3", "2/3", 0], ["Ga", "3k", 0.8192, 0.1808, 0.5]], "relaxed_in": "r²SCAN", "starting_structure": "a calculated one from the Alexandria database"}, "values": {"mean_charges_e": {"Mg": 1.55, "Ag": -0.3, "Ga": 0.06}, "charges_of_unlike_sites_e": {"Ag1": -0.16, "Ag2": -0.44, "Ga1": 0.18, "Ga2": 0.02}, "mean_basin_volumes_Å3": {"Mg": 6.6, "Ag": 19.5, "Ga": 17.5}}, "ground_state": {"method": "r²SCAN", "program": "our DFT code", "energy_above_hull_meV_per_atom": 40, "magnetic_order": "none"}, "run_times": {"this_property": ["Our DFT code, r²SCAN single point with Bader charges (11 atoms, 612 k-points): 85 s on 4 vCPUs (Intel Xeon)."]}}